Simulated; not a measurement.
{"formula": "LiTaO3", "space_group": "R3c", "property": "point defect", "of": {"defect": "interstitial P"}, "method": {"name": "r²SCAN supercell at one k-point, searched from several starting structures in PBEsol, corrected for its size, and set against HSE06's band edges, with the energies of the states that are stable or nearly so from a larger supercell of 190 atoms", "program": "VASP 6.6.1, with our DFT code for the band edges and the permittivity, and pydefect 0.10.1 for the correction", "known_error": "This sort of defect wasn't checked systematically, but donors' levels deeper than 0.1 eV were 0.4 eV from measured ones on average, and anion vacancies' 0.6 eV; formation energies were 0.5 eV off for Schottky and Frenkel pairs, nearly all in halides, and a like calculation of neutral oxygen vacancies was 0.8 eV off; those tests had no larger supercell."}, "notes": ["Charges from +5 to −3 were calculated, in a supercell of 80 atoms whose images lie 10.3 Å apart. There, at one mean-value k-point, away from Γ, VASP relaxed 42 defect structures with PBEsol, and then, with r²SCAN, the best at each charge that the defect held. A relaxation stops, often at its first step in the second functional, once it is predicted to gain under 4 meV more in the first or 8 meV in the second, and that gain is counted. One that runs out of steps may have up to 50 meV left. The size correction (after Kumagai and Oba) uses a static permittivity of 33 to 39 by axis.", "The remaining notes are on the crystal's structure and ground state.", "In a wide-gap oxide of Ti, V, Nb, Ta, Mo or W, the gap in r²SCAN is typically 0 to 15% below the measured edge of absorption, by our tests.", "With spin–orbit coupling a gap in r²SCAN is usually too narrow, so it needn't be nearer the real one than the gap without."], "caution": "Some of these results are doubtful; see the notes after them.", "structure": {"cell": {"a": 5.136, "c": 13.8}, "sites": [["Li", "6a", 0, 0, 0], ["Ta", "6a", 0, 0, 0.2168], ["O", "18b", 0.0471, 0.3437, 0.2856]], "relaxed_in": "r²SCAN", "starting_structure": "a measured one from the Crystallography Open Database"}, "values": {"host_band_gap_eV": 5.38, "stable_charges": null, "transition_levels": [{"charges": "+5/+3", "above_valence_band_eV": 2.73, "below_conduction_band_eV": 2.65}, {"charges": "+3/+1", "above_valence_band_eV": null, "below_conduction_band_eV": null}, {"charges": "+1/-3", "above_valence_band_eV": null, "below_conduction_band_eV": null}], "formation_energy_with_fermi_level_at_valence_band_top_eV": {"+5": -14.35, "+4": -11.1, "+3": -8.88, "+1": null, "-1": 10.02, "-2": 14.8, "-3": 18.76}, "formation_energy_with_fermi_level_in_mid_gap_eV": -0.88, "growth_for_these_energies": {"favours_the_defect": "most", "chemical_potentials_from_elements_at_0_K_eV": {"P": -0.17}, "in_equilibrium_with": ["solid LiTa₃O₈ from the Materials Project", "solid TaP₂ (structure by analogy)", "solid Li₃PO₄ from the Materials Project"]}}, "ground_state": {"method": "r²SCAN", "program": "our DFT code", "energy_above_hull_meV_per_atom": 0, "magnetic_order": "none"}, "notes_on_the_results": {"notes": ["Aligned by the mean electrostatic potential, HSE06's valence-band top lies 0.73 eV below r²SCAN's, and its conduction-band bottom 0.31 eV above r²SCAN's, whose gap is 4.35 eV with the supercell's settings. These values leave out spin–orbit coupling, which narrows the ground state's gap by 0.13 eV. Unless it is said below, a deep level stays put while those edges move, so its depth changes by that edge's shift.", "With r²SCAN, VASP also relaxed the states that are stable or nearly so in a larger supercell, of 190 atoms whose images lie 13.7 Å apart, and corrected them likewise. That changed their energies by +0.35 eV at +5, −0.13 eV at +4, −0.12 eV at +3, −0.08 eV at +2, 0.00 eV at +2 with the electron trapped, −0.13 eV at +1, −0.15 eV at 0, −0.19 eV at −1, −0.14 eV at −2 and −0.06 eV at −3. The results include those changes, while the structures, the relaxation that follows a capture and any other state's energy are the first cell's. Counting from the valence-band top, the first cell alone gave (+5/+3) at 2.97 eV; (+3/−3) unsettled at 4.60 eV. A still larger cell might move (+5/+3) and the formation energy by up to as much again, either way.", "The level (+5/+3) takes more than one electron at once (negative U), and there the charge +4 lies 0.52 eV higher. The level (+1/−3) isn't given: a further electron may well be held like the one before it, but this method can't show how deeply. The charge of −3 may not be stable at all, since the state at a charge of +1 may lie lower.", "At a charge of −3, it has 2 Li at 2.24 to 2.46 Å, 4 Ta at 2.42 to 2.62 Å and 4 O at 2.54 to 2.70 Å, and one O atom has moved 1.4 Å away from it. At a charge of +3, it has 3 O at 1.57 Å, and one Ta atom has moved 1.6 Å away from it. At a charge of +5, it has 6 O at 1.73 Å.", "At a charge of −1 it or the atoms near it can rearrange, but the best such structure that was found misses being stable by 0.47 eV where it comes nearest: it has 2 O at 1.80 to 2.07 Å, and one Li atom has moved 1.2 Å away from it.", "From its element at 0 K, whatever else that would form, it costs 0.18 eV less.", "The following capture's numbers are only for information, and aren't settled, since one of its two states is never stable. At a charge of +2 the defect can capture a hole from the valence-band top, which frees 4.87 eV. The atoms then move, by 1.6 amu^½ Å in mass-weighted distance, and give 0.61 eV to phonons, so the emission peaks at 4.26 eV. Of that relaxation, 0.31 eV is the correction for the cell's size, mostly for the ions' polarisation beyond it. The motion and its forces are only those within the cell. By the forces that set off that motion, the phonons' mean energy is 81 meV, and so the Huang–Rhys factor is 7.5. That makes the band 0.52 eV wide at half its height in the cold, and 0.55 eV at 300 K. The two states' parabolas cross 7.5 eV up, which is the classical barrier to capture without light. Any error in HSE06's gap passes into these energies. This capture is at the level (+3/+2), 4.87 eV above the valence-band top and 0.52 eV below the conduction-band bottom. That isn't among the levels above, since the state at a charge of +2 misses being stable by 0.26 eV where it comes nearest. In that state the electron traps itself. 44% of its orbital is on one Ta, with 30% in all on three more Ta nearby. The first Ta's 6 bonds to O, of 1.90 to 2.07 Å, change by between −0.01 and +0.06 Å. Farther out, one Li at 5.90 Å moves most, by 0.16 Å.", "At a charge of +5 the correction for the cell's size is 1.7 eV. It takes the charge as a point, and hasn't been tested here at so high a charge, so what rests on that state is less sure than usual.", "These further numbers aren't settled. By r²SCAN's own states, at +5, +4, +3, +2, +1, 0, −1, −2 and −3, without the trapped one, the metastable (+2/+1) lies 1.74 eV below the conduction-band bottom, and (+3/−3) lies 0.78 eV below the conduction-band bottom.", "There is only a bound on the energy at a charge of +1, so the levels on either side aren't settled.", "These numbers aren't settled, and are only for information. The charges that came out stable are +5, +3 and −3. With the Fermi level at the valence-band top, the formation energy came out at 1.31 eV or less at a charge of +1. A bound isn't a run's energy, but that of the next charge with a weakly bound carrier added. Counted from the valence-band top, the runs put the level (+3/−3) at 4.61 eV.", "With the Fermi level at the valence-band top, the formation energy is −4.01 eV at a charge of +2 and 6.22 eV at 0. By these runs those charges are never stable.", "O₂ is taken as no richer than at 1000 K and 1 bar, and all else is at 0 K. With the Fermi level less than 2.96 eV above the valence-band top its energy is below zero, so it would form until it had pushed the Fermi level back.", "The size correction reaches 1.7 eV in the first supercell, so the energy at a charge of +5 and +4 is less sure. Only its likeliest places were calculated, so a lower one may have been missed. Only the nearest neighbours are listed, so longer bonds may be left out. In such a compound of Ta, HSE06's gap may be too wide as well as too narrow, and the levels' depths err with it. The edges' error also passes into the formation energies of charged states, and of those with a shallow or localised carrier.", "This defect has no settled list of stable charges in r²SCAN or HSE06, so the functionals aren't compared on those, or on whether it has donor or acceptor levels. The one level that can be compared is (+5/+3): r²SCAN, HSE06 and DD-RSH-CAM put it 51%, 53% and 55% of the way up their gaps, and differ by 4% of the gap. Levels that aren't settled in r²SCAN or HSE06 are left out of this comparison, and the functionals may differ more on those. These results aren't independent: each hybrid starts from r²SCAN's structures and spins and tries no other charge, and r²SCAN takes HSE06's band edges.", "The remaining notes are on the crystal's structure and ground state.", "Learned potentials relaxed some other structures of this formula and put them higher, and DFT didn't calculate them, so one may still be lower."]}, "run_times": {"this_property": ["Our DFT code, r²SCAN single point (10 atoms, 108 k-points): 4 s on 4 vCPUs (Intel Xeon 6975P-C).", "Our DFT code, HSE06 single point with band energies (10 atoms, 4×4×4 k-mesh, bands at 3 k-points): 14 s on 16 vCPUs (Intel Xeon).", "Our DFT code, r²SCAN single point with band energies (10 atoms, 6×6×6 k-mesh, bands at 4 k-points): 6 s on 4 vCPUs (AMD EPYC 9R45).", "Our DFT code, r²SCAN DFPT Γ-point phonons, permittivity and Born charges with their ground state (10 atoms, 108 k-points, further k-points of its own for the field's response): 42 s on 4 vCPUs (Intel Xeon Platinum 8259CL).", "pydefect, finite-size charge corrections, 60 runs: 1 to 5 s each on 4 vCPUs (AMD EPYC), summing to 2.5 min.", "Its runs, timed or not, include those on the perfect crystal, and any on an element, but not those behind its hull of competing phases."]}}